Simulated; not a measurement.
{"formula": "SrIr", "space_group": "P6_3/mmc", "property": "Bader charges", "method": {"name": "r²SCAN+rVV10, with Bader's analysis of the density", "program": "our DFT code", "known_error": "In our tests on over 100 crystals, our DFT code's and VASP's mean charges of an element differed by 0.01 e in the median, and by about 0.3 e at most, in perchlorates, where our DFT code's match a calculation with all the electrons."}, "notes": ["A Bader charge is not an oxidation state: in a salt it's usually smaller, and in an alloy it also counts how the atoms share the space.", "Our own script averages the atoms' charges, and gives any maximum of the density on a bond between two like atoms of a non-metal or metalloid to those atoms.", "Electrons between the atoms, as in an electride, count as an atom's unless the density has a maximum there.", "The values leave out spin–orbit coupling.", "The remaining notes are on the crystal's structure and ground state.", "The magnetic orders were compared without spin–orbit coupling, which is strong on Ir, and can change which is lowest.", "r²SCAN+rVV10 can give a metal moments that are too large, or that the real one lacks, and can choose the wrong order."], "caution": "The crystal's structure or ground state is in some doubt; see the notes after the results.", "structure": {"cell": {"a": 4.31, "c": 16.382}, "sites": [["Sr", "4f", "1/3", "2/3", 0.6264], ["Ir", "2b", 0, 0, 0.25], ["Ir", "2c", "1/3", "2/3", 0.25]], "relaxed_in": "r²SCAN+rVV10", "starting_structure": "a calculated one from the Alexandria database"}, "values": {"mean_charges_e": {"Sr": 1.03, "Ir": -1.03}, "mean_basin_volumes_Å3": {"Sr": 36.4, "Ir": 29.5}}, "ground_state": {"method": "r²SCAN+rVV10", "program": "our DFT code", "energy_above_hull_meV_per_atom": 42, "magnetic_order": "antiferromagnetic"}, "notes_on_the_results": {"notes": ["The remaining notes are on the crystal's structure and ground state.", "The crystal lies 42 meV per atom above another structure of this formula, one built by analogy with a form of CaIr, in space group P6_3/mmc too but with its atoms arranged differently."]}, "run_times": {"this_property": ["Our DFT code, r²SCAN+rVV10 single point with Bader charges (8 atoms, 432 k-points, spin-polarised): 56 s on 16 vCPUs (Intel Xeon)."]}}